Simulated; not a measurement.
{"formula": "VBr2Cl", "space_group": "Cmcm", "property": "band gap", "method": {"name": "HSE06, without phonons or spin–orbit coupling", "program": "dft", "known_error": "In our tests on 44 magnetic insulators of 3d metals, HSE06 missed the measured gap, mostly an edge of absorption, by 0.7 eV on average, and was usually too wide."}, "notes": ["Whether the gap is direct is judged in the zone of the magnetic cell, which is twice as large as the crystal's primitive cell and folds its bands.", "Excitations within a partly filled d shell can absorb light far below this gap.", "The remaining notes are on the crystal's structure and ground state.", "r²SCAN+U+rVV10 can choose the wrong magnetic order, or give one to a crystal that really has none."], "values": {"band_gap_eV": 2.63, "gap_type": "direct", "least_direct_gap_eV": 2.63, "sizes_of_the_largest_moments_within_atomic_spheres_μB": {"V": 1.74}}, "structure": {"cell": {"a": 11.293, "b": 6.262, "c": 6.092}, "sites": [["V", "4a", 0, 0, 0], ["Br", "8g", 0.1546, 0.1643, 0.25], ["Cl", "4c", 0, 0.7047, 0.25]], "relaxed_in": "r²SCAN+U+rVV10 (U = 1 eV on V)", "starting_structure": "a calculated one from the Open Quantum Materials Database"}, "ground_state": {"method": "r²SCAN+U+rVV10", "program": "dft", "energy_above_hull_meV_per_atom": 39, "band_gap_eV": 1.34, "magnetic_order": "antiferromagnetic"}, "run_times": {"this_property": ["HSE06 single point with band energies (16 atoms, 18 k-points, bands at 7 k-points, spin-polarised): 42 s on 16 vCPUs (Intel Xeon)."]}}